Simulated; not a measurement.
{"formula": "MoBr3", "space_group": "P6_3/mcm", "property": "magnetic ordering temperature, exchange couplings and magnons", "method": {"name": "r²SCAN+U+rVV10 (U = 2.7 eV on Mo) fit to collinear orders' energies, with a classical Monte Carlo", "program": "The DFT code and UppASD 6.0.2", "known_error": "On oxides and fluorides with a U it was mostly too low, and came within a quarter of the measured ordering temperature for 7 of 9 in our first test but only 1 of 11 in a second, where it gave 0.1 to 2 times the measured one, and it was far too high for a ferromagnetic iodide."}, "notes": ["The couplings are from the energies of collinear orders, with the relaxed crystal held. 13 runs were made, in cells of up to 32 atoms. The k-meshes have 12 to 64 points.", "The magnons are from linear spin-wave theory without anisotropy.", "The Curie–Weiss temperature is much rougher than an ordering temperature, and can have the wrong sign where couplings compete.", "A coupling's neighbours are the number of such pairs that an atom of its first site has, on average.", "With the same couplings, quantum spins S would have mean-field and Curie–Weiss temperatures (S + 1)/S times as large as these classical ones.", "With a U the couplings and magnons may still be too strong. Classical spins order too low, which can hide that in the temperature.", "The remaining notes are on the crystal's structure and ground state.", "A real form can lie above another if it is made at high pressure or temperature. DFT can also misrank two forms, as r²SCAN puts rutile above anatase, and hcp Co above bcc.", "r²SCAN+U+rVV10 can choose the wrong magnetic order, or give one to a crystal that really has none."], "caution": "Some of these results are doubtful; see the notes after them.", "values": {"neel_temperature_K": null, "mean_field_temperature_K": 602, "curie_weiss_temperature_K": -640, "model_keeps_the_order": true, "magnon_bandwidth_meV": 100, "fastest_magnon_speed_km_per_s": 49, "slowest_magnon_speed_km_per_s": 6.0, "mean_spins_with_what_they_induce_μB": {"Mo": 3.0}, "chief_couplings": [{"pair": "Mo–Mo", "distance_Å": 3.21, "neighbours": 2, "spins": "opposed", "J_meV": -79.7}, {"pair": "Mo–Mo", "distance_Å": 6.42, "neighbours": 2, "spins": "parallel", "J_meV": -2.5}, {"pair": "Mo–Mo", "distance_Å": 7.3, "neighbours": 12, "spins": "opposed", "J_meV": -0.09}]}, "structure": {"cell": {"a": 6.557, "c": 6.422}, "sites": [["Mo", "2b", 0, 0, 0], ["Br", "6g", 0.3158, 0, 0.25]], "relaxed_in": "r²SCAN+U+rVV10 (U = 2.7 eV on Mo)", "starting_structure": "a calculated one from the Materials Project"}, "measured": ["Measurements find no magnetic order, at 5 K, by inelastic neutron scattering, on a powder, for the crystal whose published structure has space group Pmmn (with a spin-singlet ground state; Teeter et al., arXiv:2510.12613, 2025)."], "ground_state": {"method": "r²SCAN+U+rVV10", "program": "dft", "energy_above_hull_meV_per_atom": 31, "magnetic_order": "antiferromagnetic"}, "notes_on_the_results": {"notes": ["They are fitted to E = −Σ J e·e over pairs of unit vectors, so a positive J favours parallel spins. There are 4 couplings, out to 7.3 Å, which take in those of longer bonds. Of the couplings, 1 is too small to tell from none, and taken as none. The fit misses the energies by 0.14 meV per spin, where those energies span 160 meV per spin.", "All of one atom's couplings add up to: Mo +156 meV. In such a sum each counts as positive where it favours this order. In the model, parallel spins lie 161 meV per spin above this order, with the structure held.", "In the model this order is stable against every small turn, so no spiral, canting or other order lies lower.", "In a classical Monte Carlo (UppASD) it orders at 66 K, against 602 K in mean field. Its couplings of over a twentieth of the strongest join the spins only into chains. The Monte Carlo's figure then rests on what little holds the order together, and on the shape of the sample that was simulated, so it isn't given as a value. Whether and where the real crystal orders would also depend on quantum fluctuations and on the anisotropy, which is left out.", "The remaining notes are on the crystal's structure and ground state.", "The crystal's relaxation moved far from the starting structure.", "The crystal lies 31 meV per atom above another structure of this formula, one built by analogy with a form of CrBr₃, in space group R-3.", "A U works against bonds between atoms of Mo or W, and favours moments in their place. In this crystal, atoms of Mo or W have moments, and their polyhedra share edges or faces. Not all such neighbours really bond. But if these do, their moments, their couplings and the gap may be false, and a form with shorter bonds may be more stable.", "The gap in r²SCAN+U+rVV10 may be too narrow, but a U on Mo or W can also open a gap in a crystal that is really a metal."]}, "run_times": {"this_property": ["r²SCAN+U+rVV10 single point, 9 runs (spin-polarised): from 10 s (8 atoms, 4×4×4 k-mesh) to 21 s (16 atoms, 24 k-points) on 4 vCPUs (AMD EPYC), summing to 2.4 min.", "r²SCAN+U+rVV10 single point, 4 runs (32 atoms, 12 k-points, spin-polarised): 10 to 17 s each on 16 vCPUs (AMD EPYC), summing to 57 s.", "UppASD, classical Heisenberg Monte Carlo temperature scan with the model's ground state and spin waves (2 spins and 16 couplings per cell, supercells of some thousands of spins): 44 s on 16 vCPUs (AMD EPYC).", "Together these used 37 vCPU-minutes."]}}